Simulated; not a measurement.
{"formula": "Cu3Ni3S8", "space_group": "R-3m", "property": "magnetic moments under pressure", "method": {"name": "r²SCAN, from cells of slightly less and more volume with the shape and atoms relaxed, at 0 K", "program": "dft", "known_error": "In our tests of r²SCAN on three strongly magnetic metals, the net moment's fall with pressure was within 12% of the measured one in two of them, but three times too small in YFe₂, and in 29 crystals whose d ln m/d ln V was 1 or more, another meta-GGA found no magnetic order in half, and typically differed by a factor of two in the rest."}, "notes": ["The remaining notes are on the crystal's structure and ground state.", "Without a U, r²SCAN can turn an insulating sulfide or selenide with moments into a metal, as r²SCAN did GaV₄S₈ in our tests, though most such metals had no gap in HSE06 either."], "caution": "The crystal's structure or ground state is in some doubt; see the notes after the results.", "structure": {"cell": {"a": 6.779, "c": 16.611}, "sites": [["Cu", "3a", 0, 0, 0], ["Cu", "6c", 0, 0, 0.3767], ["Ni", "9d", 0.5, 0, 0.5], ["S", "6c", 0, 0, 0.2398], ["S", "18h", 0.1544, 0.8456, 0.0898]], "relaxed_in": "r²SCAN", "starting_structure": "a calculated one from the Alexandria database"}, "values": {"log_moment_slope_with_log_volume": 1.58, "hydrostatic_bulk_modulus_GPa": 107}, "ground_state": {"method": "r²SCAN", "program": "dft", "energy_above_hull_meV_per_atom": 47, "magnetic_order": "ferromagnetic"}, "notes_on_the_results": {"notes": ["With 2% less and more volume (steps of 0.02 in ln V), and the shape and atoms relaxed, in the same magnetic order, the pressure changes by +2.24 and −2.04 GPa, which is a bulk modulus of 107 GPa. Each 1% of volume changes a by 0.33% and c by 0.35%.", "The integral of the spin density's size, which is 0.14 μB per atom, changes by −2.90% when squeezed and by +3.42% when stretched, so d ln m/d ln V is 1.58. The net moment changes by +0.001 and −0.003 μB per formula unit.", "The remaining notes are on the crystal's structure and ground state.", "DFT often gives a metal weak moments that the real one lacks, so this one's may not be real."]}, "run_times": {"this_property": ["r²SCAN relaxation in a fixed cell, 5 runs (14 atoms, 432 k-points, spin-polarised): from 19 s (1 step) to 65 s (4 steps) on 16 vCPUs (Intel Xeon), summing to 3.4 min."]}}